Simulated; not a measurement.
{"formula": "KNa2O(OH)", "space_group": "I4mm", "property": "point defect", "of": {"defect": "F on O's site", "site": ["O", "2a", 0, 0, 0.364]}, "method": {"name": "r²SCAN supercell at one k-point, searched from several starting structures in PBEsol, corrected for its size, and set against HSE06's band edges", "program": "VASP 6.6.1, with our DFT code for the band edges and the permittivity, and pydefect 0.10.1 for the correction"}, "notes": ["Charges from +1 to −1 were calculated, in a supercell of 54 atoms whose images lie 9.8 Å apart. There, at one mean-value k-point, away from Γ, VASP relaxed twelve defect structures with PBEsol, and then, with r²SCAN, the best at each charge that the defect held. A relaxation stops, often at its first step in the second functional, once it is predicted to gain under 4 meV more in the first or 8 meV in the second, and that gain is counted. One that runs out of steps may have up to 50 meV left. The size correction (after Kumagai and Oba) uses a static permittivity of 8.2 to 14.2 by axis. Of two sites it is on the one that is lowest at a charge of +1, by 0.04 eV in PBEsol. Its other charges were started only there, and on another site its levels may differ.", "The remaining notes are on the crystal's structure and ground state.", "The gap in r²SCAN is typically 20 to 30% too narrow, by our tests."], "caution": "Some of these results are doubtful; see the notes after them.", "structure": {"cell": {"a": 3.901, "c": 10.448}, "sites": [["K", "2a", 0, 0, 0], ["Na", "4b", 0, 0.5, 0.2416], ["O", "2a", 0, 0, 0.364], ["O", "2a", 0, 0, 0.6302], ["H", "2a", 0, 0, 0.4601]], "relaxed_in": "r²SCAN", "starting_structure": "a calculated one, made by putting other elements into a structure from the Materials Project or the Crystallography Open Database and relaxing it with the learned potential PET-OMat"}, "values": {"host_band_gap_eV": 3.84, "stable_charges": [1, -1], "transition_levels": [{"charges": "+1/-1", "above_valence_band_eV": 3.65, "below_conduction_band_eV": 0.19}], "formation_energy_with_fermi_level_at_valence_band_top_eV": {"+1": -1.89, "-1": 5.42}, "formation_energy_with_fermi_level_in_mid_gap_eV": 0.03, "growth_for_these_energies": {"favours_the_defect": "most", "chemical_potentials_from_elements_at_0_K_eV": {"F": -5.49, "O": -3.25}, "in_equilibrium_with": ["the phases into which the crystal would decompose, in its place", "H₂ gas at 1000 K and 1 bar", "solid KOH from the Materials Project", "solid KF from the Materials Project"]}}, "ground_state": {"method": "r²SCAN", "program": "our DFT code", "energy_above_hull_meV_per_atom": 41, "magnetic_order": "none"}, "notes_on_the_results": {"notes": ["Aligned by the mean electrostatic potential, HSE06's valence-band top lies 0.73 eV below r²SCAN's, and its conduction-band bottom 0.13 eV above r²SCAN's, whose gap is 2.98 eV with the supercell's settings. Unless it is said below, a deep level stays put while those edges move, so its depth changes by that edge's shift.", "The level (+1/−1) takes more than one electron at once (negative U), and there the charge 0 lies 0.15 eV higher by a hydrogen-like estimate.", "At a charge of +1, it has 1 H at 2.07 Å and 4 Na at 2.27 Å, where O had 1 H at 1.00 Å and 4 Na at 2.33 Å, and one H atom has moved 0.9 Å away from the defect's site. At a charge of −1, it has 4 Na at 2.10 to 2.28 Å, 1 H at 2.79 Å and 2 K at 2.86 Å, where O had 1 H at 1.00 Å and 3 Na at 2.33 Å, and lies 0.6 Å off the site, and one H atom has moved 2.2 Å off its site.", "These energies put the crystal 41 meV per atom above its competing phases of other formulas, so it is taken as level with them, which narrows the chemical potentials' range or fixes them.", "F₂, H₂ and O₂ are taken as no richer than at 1000 K and 1 bar, and all else is at 0 K. With the Fermi level less than 1.89 eV above the valence-band top its energy is below zero, so it would form until it had pushed the Fermi level back.", "Only the nearest neighbours are listed, so longer bonds may be left out. HSE06 often makes so wide a gap too narrow, by a few tenths of an eV or, in the widest, by over 2 eV, so levels may lie further from one edge or both than is given, and one just inside the true gap may be missed. The edges' error also passes into the formation energies of charged states, and of those with a shallow or localised carrier."], "on_the_method": {"known_error": "Twenty donors' levels were 0.15 eV from measured ones on average, but the seven deeper than 0.1 eV were 0.4 off and the worst 1.4; formation energies were 0.5 eV off for Schottky and Frenkel pairs, nearly all in halides, and a like calculation of neutral oxygen vacancies was 0.8 eV off."}}, "run_times": {"this_property": ["Our DFT code, r²SCAN single point (6 atoms, 128 k-points): 5 s on 4 vCPUs (Intel Xeon).", "Our DFT code, HSE06 single point with band energies, 2 runs (6 atoms, 147 k-points): 2.6 min (bands at 2 k-points) and 2.7 min (bands at 1 k-point) on 16 vCPUs (Intel Xeon).", "Our DFT code, r²SCAN single point with band energies (6 atoms, 243 k-points, bands at 4 k-points): 5 s on 4 vCPUs (Intel Xeon).", "Our DFT code, r²SCAN DFPT Γ-point phonons, permittivity and Born charges with their ground state (6 atoms, 128 k-points, further k-points of its own for the field's response): 17 s on 4 vCPUs (Intel Xeon).", "pydefect, finite-size charge corrections, 11 runs: 2 to 3 s each on 4 vCPUs (AMD EPYC), summing to 28 s.", "Its runs, timed or not, include those on the perfect crystal, and any on an element, but not those behind its hull of competing phases."]}}